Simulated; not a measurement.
{"material": "amorphous SiO₂/largely crystalline HfO₂ with an oxide layer of 50% Al and 50% Be, at 3.6×10¹⁴ cations/cm²", "family": "thinner and thicker dipole layers between amorphous silica and largely crystalline hafnia", "design": {"dopant": "Be", "codopant": "Al", "share": 50, "cations": 4}, "added_cations_1e14_per_cm2": {"Al": 1.81, "Be": 1.81}, "method": "Learned potentials made this structure. NEP89 quenched the two films, and PET-MAD relaxed them, and then, with every mass set to 25 u, melted the middle of the stack at 5000 K, held it at 3200 K for 4.5 ps, cooled it to 1400 K in 9 ps and then to 100 K, and relaxed it. r²SCAN at 500 eV (PAW, Γ point, dipole correction) then relaxed it for up to 12 steps, towards 0.12 eV/Å. Atoms tagged 0 stayed where the potentials put them, and those tagged 2 moved as one body. The undoped stacks' and crystalline oxides' values were calculated beforehand in the DFT code, with the same PAW files. A threshold shift is the vacuum step of a blank, which is the same stack with a layer of HfO₂, less this stack's. The blank's layer has as many cations as this one. What HSE06 adds to the blank is taken from a blank with eight. No cell was tested for whether bonds still join the silica to the hafnia.", "check_against_measurements": "At this dose the method failed its check. With La, Al and Y, mean shifts from the blank were 0.165 V off, where predicting no shift gives 0.166, though the three came out in the measured order. From the stack with no layer, which wasn't the check's zero, they were 0.05 V off. The measured values were interpolated or scaled from other doses, and the other elements and quantities are unchecked at this one. Measured with Al alone, in other stacks: +40 mV for each 10¹⁴/cm² (Suarez-Segovia et al., IEEE Electron Device Letters), and +0.12 V for 0.56 nm of its oxide (Zheng et al., IEEE Transactions on Electron Devices, 2022). No measured shift was compared for Be.", "limits": "There is no silicon channel, gate metal or fixed charge, and the layer was put at the interface by hand. The potentials have no explicit long-range electrostatics. PET-MAD's energies favour large dipoles more than r²SCAN's do, so it probably exaggerates differences between layers. The slab's free faces can set its gap. The melt's height is fixed by an assumed volume for each oxide, which the added thickness mostly repeats.", "note": "This is one small glass. Its step scatters from glass to glass by 0.6 to 1.2 V, depending on the layer, so only the mean of many is a prediction. A state's shares are as the DFT code divides it among the atoms, and another division would give other shares.", "zero_of_the_shifts": "The blank only adds HfO₂ to HfO₂, which should shift nothing, yet its vacuum step lies 0.21 ± 0.05 V from that of the stack with no layer, for an unknown cause. So the zero of these shifts is unsure by about that much, and those from the blank were mostly more negative than the measured ones.", "threshold_shift_of_all_cells_V": {"mean": 0.135, "standard_error": 0.071, "cells": 126, "mean_from_the_stack_with_no_layer": 0.341}, "r2SCAN": {"vacuum_step_hafnia_less_silica_eV": -2.18, "slab_gap_eV": 3.998, "highest_filled_state_shares": {"O": 0.95, "Si": 0.01, "Hf": 0.04, "Be": 0.0, "Al": 0.0}, "lowest_empty_state_shares": {"O": 0.39, "Si": 0.0, "Hf": 0.61, "Be": 0.0, "Al": 0.0}, "threshold_shift_V": 0.766, "largest_force_left_eV_per_angstrom": 0.062, "dopants": {"Al": {"effective_coordination_number": 3.9, "oxygen_bond_angstrom": 1.759, "share_of_its_oxygens_on_Si": 0.71, "share_of_its_oxygens_on_Hf": 0.29}, "Be": {"effective_coordination_number": 3.45, "oxygen_bond_angstrom": 1.597, "share_of_its_oxygens_on_Si": 0.43, "share_of_its_oxygens_on_Hf": 0.57}}, "Si_O_Si_bridges": 41, "oxygens_on_one_Si": 14, "O_O_bonds": 0}, "structure_from_the_learned_potentials": {"cell_angstrom": [10.5, 10.5, 27.0], "elements": "O O O O O Si Si Si Si O Si Si O O O O O O O O Si Si O O Si Si O O O O Si O O Si Si O O Si O O Si Si Si Si O Si O O O O O O Si Si O O O Si O O O O O Si O O O O O Si O O Hf O Hf Hf Hf Hf O O O O O O O O O O O Hf O O O O O O O O O O O O O O Hf Hf Hf O O O O O Hf Hf Hf O O O O O Hf Hf Hf Hf Hf Hf O Hf O Hf Hf O O O O O Hf Hf O O Hf O O O Be Al O O Be O Al O O", "tags": "011010011110010011100101011000111100001111111011100001110000000000111001221111211121211221222121121212211212212121211212122122221122111121222112111111111", "positions_angstrom": [[1.5, 6.109, 8.557], [0.714, 3.607, 14.073], [2.676, 8.023, 12.299], [9.453, 1.032, 5.23], [10.301, 10.167, 11.954], [4.208, 8.184, 6.235], [9.647, 2.476, 6.025], [9.276, 5.408, 11.125], [2.622, 8.084, 10.671], [3.482, 9.428, 10.307], [7.382, 3.928, 9.45], [3.072, 6.487, 8.423], [7.533, 4.379, 7.926], [0.037, 5.355, 12.15], [8.498, 3.562, 5.611], [2.8, 2.696, 7.549], [2.136, 1.493, 9.793], [1.497, 3.461, 11.462], [5.274, 5.62, 12.594], [9.347, 2.106, 7.588], [7.524, 4.675, 6.34], [1.214, 4.397, 12.752], [7.769, 8.031, 7.668], [3.958, 2.576, 11.305], [6.704, 9.218, 7.698], [0.284, 7.087, 8.966], [7.956, 5.653, 12.101], [3.265, 4.152, 5.464], [8.193, 6.123, 5.955], [9.105, 8.671, 5.428], [2.414, 2.162, 11.249], [8.023, 2.837, 14.384], [9.132, 0.411, 9.736], [8.86, 0.191, 11.34], [9.963, 10.041, 5.741], [0.976, 9.902, 5.222], [5.645, 8.907, 6.513], [2.952, 1.328, 8.413], [5.487, 0.424, 11.021], [1.917, 1.158, 12.447], [6.515, 4.918, 11.848], [4.121, 5.329, 13.712], [0.738, 0.266, 13.1], [8.95, 1.69, 14.985], [9.644, 6.529, 9.984], [2.338, 2.895, 5.992], [7.734, 9.566, 11.708], [3.447, 6.84, 9.978], [6.33, 4.945, 10.232], [3.351, 7.867, 7.588], [0.69, 3.065, 5.86], [9.98, 10.101, 7.363], [4.397, 5.188, 6.103], [4.811, 10.112, 9.748], [5.87, 9.103, 9.102], [6.464, 3.29, 12.228], [5.934, 4.643, 5.9], [2.359, 10.478, 5.837], [3.961, 5.355, 7.671], [3.424, 9.337, 5.415], [2.252, 0.192, 7.469], [2.692, 1.472, 5.242], [4.458, 0.77, 8.677], [8.807, 7.499, 6.562], [10.143, 7.243, 7.425], [4.354, 6.725, 5.488], [1.153, 8.18, 9.896], [8.823, 4.105, 10.232], [6.681, 2.493, 9.598], [9.003, 0.622, 8.145], [7.481, 0.161, 7.715], [4.207, 6.713, 14.642], [4.082, 5.088, 21.35], [5.232, 3.337, 21.774], [8.461, 8.629, 17.607], [5.781, 3.406, 16.058], [3.3, 8.536, 14.137], [0.8, 10.103, 16.251], [10.482, 3.346, 21.778], [1.719, 10.2, 18.068], [4.348, 3.587, 17.446], [9.652, 10.36, 17.731], [2.79, 3.344, 21.725], [7.904, 0.656, 15.758], [5.552, 5.088, 19.96], [7.262, 3.242, 17.815], [9.388, 6.85, 18.078], [5.551, 8.59, 19.958], [10.478, 10.346, 21.773], [6.05, 10.346, 15.316], [8.037, 10.344, 21.724], [8.079, 8.594, 19.766], [5.553, 1.591, 19.955], [9.7, 2.136, 16.378], [2.787, 10.341, 21.721], [1.59, 6.834, 18.096], [2.119, 5.012, 15.976], [2.831, 1.596, 19.766], [1.936, 1.547, 16.171], [2.829, 8.595, 19.761], [1.527, 9.77, 14.109], [5.229, 10.34, 21.771], [5.227, 6.838, 21.773], [10.181, 0.832, 14.311], [5.789, 7.116, 16.301], [1.417, 10.346, 20.248], [3.295, 1.688, 17.628], [8.08, 5.092, 19.769], [10.478, 6.843, 21.774], [4.247, 6.838, 17.592], [8.035, 6.847, 21.724], [7.221, 8.536, 15.934], [6.671, 3.34, 20.248], [8.304, 1.311, 17.748], [1.421, 3.347, 20.25], [4.23, 0.004, 18.064], [6.896, 6.972, 18.056], [8.082, 1.596, 19.767], [7.051, 10.302, 18.112], [8.039, 3.344, 21.725], [2.944, 5.231, 17.676], [4.08, 8.589, 21.347], [9.33, 8.593, 21.352], [8.229, 5.214, 17.621], [6.667, 6.84, 20.249], [9.333, 5.093, 21.353], [2.786, 6.845, 21.717], [4.085, 1.59, 21.349], [9.832, 4.66, 16.723], [0.839, 3.502, 16.064], [6.668, 10.342, 20.248], [0.302, 8.595, 19.962], [1.778, 3.386, 18.096], [10.238, 8.36, 16.436], [5.148, 1.472, 16.09], [4.645, 4.104, 14.637], [9.334, 1.595, 21.353], [3.343, 8.803, 17.727], [0.303, 1.599, 19.962], [2.831, 5.09, 19.764], [1.416, 6.844, 20.245], [2.291, 8.704, 16.033], [6.487, 0.886, 13.592], [0.301, 5.094, 19.96], [0.233, 7.177, 17.371], [5.619, 2.273, 10.96], [5.076, 9.37, 13.55], [6.752, 5.284, 16.109], [7.431, 2.21, 13.023], [4.71, 8.906, 16.004], [6.255, 10.123, 12.403], [2.634, 5.16, 13.107], [8.459, 1.567, 12.049]]}, "structure_after_r2SCAN": {"cell_angstrom": [10.5, 10.5, 27.0], "elements": "O O O O O Si Si Si Si O Si Si O O O O O O O O Si Si O O Si Si O O O O Si O O Si Si O O Si O O Si Si Si Si O Si O O O O O O Si Si O O O Si O O O O O Si O O O O O Si O O Hf O Hf Hf Hf Hf O O O O O O O O O O O Hf O O O O O O O O O O O O O O Hf Hf Hf O O O O O Hf Hf Hf O O O O O Hf Hf Hf Hf Hf Hf O Hf O Hf Hf O O O O O Hf Hf O O Hf O O O Be Al O O Be O Al O O", "tags": "011010011110010011100101011000111100001111111011100001110000000000111001221111211121211221222121121212211212212121211212122122221122111121222112111111111", "positions_angstrom": [[1.5, 6.109, 8.557], [0.815, 3.676, 13.917], [2.721, 8.02, 12.26], [9.453, 1.032, 5.23], [10.501, 10.279, 11.862], [4.208, 8.184, 6.235], [9.647, 2.476, 6.025], [9.324, 5.471, 11.086], [2.646, 8.096, 10.637], [3.502, 9.448, 10.308], [7.482, 3.915, 9.434], [3.072, 6.487, 8.423], [7.533, 4.379, 7.926], [0.102, 5.465, 12.09], [8.498, 3.562, 5.611], [2.8, 2.696, 7.549], [2.128, 1.508, 9.778], [1.579, 3.616, 11.3], [5.326, 5.69, 12.443], [9.347, 2.106, 7.588], [7.524, 4.675, 6.34], [1.306, 4.508, 12.622], [7.769, 8.031, 7.668], [4.034, 2.707, 11.106], [6.704, 9.218, 7.698], [0.3, 7.114, 8.944], [8.0, 5.692, 12.056], [3.265, 4.152, 5.464], [8.193, 6.123, 5.955], [9.105, 8.671, 5.428], [2.491, 2.308, 11.135], [8.05, 2.946, 14.337], [9.192, 0.496, 9.73], [9.024, 0.289, 11.333], [9.963, 10.041, 5.741], [0.976, 9.902, 5.222], [5.645, 8.907, 6.513], [2.952, 1.328, 8.413], [5.537, 0.463, 10.976], [2.075, 1.37, 12.401], [6.572, 4.951, 11.766], [4.219, 5.402, 13.603], [0.936, 0.406, 12.993], [9.132, 1.827, 14.789], [9.636, 6.6, 9.952], [2.338, 2.895, 5.992], [7.903, 9.664, 11.688], [3.466, 6.845, 9.967], [6.404, 4.937, 10.16], [3.351, 7.867, 7.588], [0.69, 3.065, 5.86], [9.98, 10.101, 7.363], [4.397, 5.188, 6.103], [4.828, 10.122, 9.739], [5.882, 9.1, 9.11], [6.53, 3.322, 12.155], [5.934, 4.643, 5.9], [2.359, 10.478, 5.837], [3.961, 5.355, 7.671], [3.424, 9.337, 5.415], [2.252, 0.192, 7.469], [2.692, 1.472, 5.242], [4.458, 0.77, 8.677], [8.807, 7.499, 6.562], [10.143, 7.243, 7.425], [4.354, 6.725, 5.488], [1.18, 8.201, 9.869], [8.913, 4.141, 10.214], [6.828, 2.461, 9.594], [9.003, 0.622, 8.145], [7.481, 0.161, 7.715], [4.37, 6.779, 14.52], [4.386, 5.214, 21.123], [5.536, 3.463, 21.548], [8.734, 8.751, 17.371], [6.074, 3.516, 15.811], [3.474, 8.602, 14.006], [1.058, 10.232, 16.074], [10.786, 3.473, 21.552], [2.006, 10.324, 17.866], [4.638, 3.724, 17.239], [9.923, 10.506, 17.508], [3.094, 3.471, 21.499], [8.148, 0.729, 15.552], [5.856, 5.214, 19.734], [7.522, 3.378, 17.627], [9.652, 6.976, 17.872], [5.855, 8.716, 19.732], [10.782, 10.472, 21.547], [6.267, 10.438, 15.197], [8.34, 10.47, 21.497], [8.382, 8.72, 19.54], [5.857, 1.718, 19.729], [9.876, 2.32, 16.171], [3.091, 10.468, 21.494], [1.86, 6.95, 17.874], [2.384, 5.089, 15.753], [3.135, 1.723, 19.539], [2.183, 1.67, 15.986], [3.133, 8.722, 19.535], [1.762, 9.917, 13.969], [5.533, 10.466, 21.544], [5.531, 6.964, 21.547], [10.405, 0.962, 14.2], [6.044, 7.208, 16.092], [1.721, 10.473, 20.021], [3.606, 1.804, 17.401], [8.384, 5.219, 19.542], [10.782, 6.969, 21.548], [4.523, 6.931, 17.401], [8.339, 6.973, 21.498], [7.463, 8.638, 15.724], [6.974, 3.467, 20.022], [8.558, 1.441, 17.532], [1.724, 3.473, 20.024], [4.511, 0.112, 17.857], [7.17, 7.096, 17.83], [8.386, 1.722, 19.541], [7.318, 10.416, 17.881], [8.343, 3.47, 21.499], [3.228, 5.328, 17.448], [4.384, 8.716, 21.12], [9.634, 8.719, 21.125], [8.493, 5.342, 17.4], [6.97, 6.966, 20.023], [9.637, 5.219, 21.126], [3.09, 6.971, 21.49], [4.389, 1.716, 21.123], [10.12, 4.809, 16.552], [1.086, 3.603, 15.893], [6.972, 10.468, 20.022], [0.605, 8.722, 19.735], [2.052, 3.513, 17.887], [10.494, 8.478, 16.234], [5.392, 1.595, 15.943], [4.818, 4.173, 14.476], [9.638, 1.722, 21.126], [3.618, 8.906, 17.526], [0.607, 1.725, 19.736], [3.135, 5.216, 19.537], [1.719, 6.97, 20.019], [2.521, 8.792, 15.863], [6.58, 0.976, 13.464], [0.605, 5.22, 19.733], [0.496, 7.283, 17.155], [5.676, 2.307, 10.875], [5.256, 9.384, 13.42], [7.009, 5.396, 15.881], [7.504, 2.281, 12.951], [4.955, 8.986, 15.849], [6.386, 10.171, 12.305], [2.732, 5.235, 13.0], [8.676, 1.65, 12.127]]}, "run_times": ["melt and quench of 2 cells with the learned potential PET-MAD, 64 runs (153 atoms): 2,022 to 5,559 s each on 4 vCPUs (AMD EPYC, Intel Xeon).", "r²SCAN relaxation, 128 runs (153 atoms): 87 to 717 s each on 16 vCPUs (AMD EPYC, Intel Xeon).", "HSE06 single point, 4 runs (153 atoms): 352 to 826 s each on 16 vCPUs (AMD EPYC, Intel Xeon)."]}